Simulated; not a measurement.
{"formula": "Bi", "space_group": "Cmce", "property": "surface energy and work function", "of": {"face": "(1 0 1)", "termination": "Bi, with Bi at 0.24 Å and Bi at 0.81 Å beneath it as cut"}, "method": {"name": "r²SCAN+rVV10 on a slab", "program": "dft"}, "notes": ["The cut breaks 20.3 Bi–Bi (3.24 to 3.49 Å) bonds per nm², for the two new faces together.", "The slab is bare and stoichiometric. A learned potential (PET-OMat) chose its cut and starting positions, from which r²SCAN+rVV10 relaxed it.", "The values leave out spin–orbit coupling."], "caution": "Some of these results are doubtful; see the notes after them.", "structure": {"cell": {"a": 11.598, "b": 6.644, "c": 6.58}, "sites": [["Bi", "8d", 0.1999, 0, 0], ["Bi", "8f", 0, 0.1873, 0.3422]], "relaxed_in": "r²SCAN+rVV10", "starting_structure": "a calculated one from the Materials Project", "slab": {"atoms": 32, "thickness_A": 11.4, "surface_cell": {"a": 6.64, "b": 13.33, "gamma": 90.0}}}, "values": {"surface_energy_J_per_m2": null, "work_function_eV": null}, "ground_state": {"method": "r²SCAN+rVV10", "program": "dft", "energy_above_hull_meV_per_atom": 123, "magnetic_order": "none"}, "notes_on_the_results": {"notes": ["More than 3.5 Å below the face, neighbouring atoms move 1.4 Å against each other as the slab relaxes, so it may no longer be a piece of this crystal. So its figures are unreliable, and none is given as a value.", "The remaining notes are on the crystal's structure and ground state.", "Started from a learned potential's guess instead, DFT relaxes the crystal into another form, with space group Fmmm and 33.08 Å³ per atom, which is 44 meV per atom lower.", "The crystal lies 123 meV per atom above another structure of this formula, a measured one (COD 9009658) in space group R-3m."], "on_the_method": {"known_error": "None applies, since it gives no value."}}, "run_times": {"this_property": ["The learned potential PET-OMat, first guess at the structure, which DFT may not use (8 atoms): 10 s on 4 vCPUs (AMD EPYC).", "The learned potential PET-OMat, screening and relaxations of candidate slabs, 3 runs (at most 112 atoms): from 45 s (1 face) to 6.1 min (12 faces) on 16 vCPUs (AMD EPYC), summing to 8.4 min.", "r²SCAN+rVV10 relaxation in a fixed cell, 6 runs (cell with vacuum): from 25 s (16 atoms, 36 k-points, 7 steps) to 3.9 min (32 atoms, 18 k-points, 17 steps) on 16 vCPUs, summing to 8.8 min.", "r²SCAN+rVV10 single point, 9 runs: from 17 s (8 atoms, 810 k-points) to 58 s (8 atoms, 1,035 k-points) on 16 vCPUs (Intel Xeon), summing to 6.5 min.", "Together these used 6.3 vCPU-hours.", "These runs were for 6 cuts of its faces together."]}}